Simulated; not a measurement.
{"formula": "PbO2", "space_group": "Pa-3", "property": "phonon-limited electrical resistivity", "method": {"name": "An attempt at harmonic phonons and their coupling to the electrons by linear response in PBEsol, with spin–orbit coupling", "program": "dft", "known_error": "In our tests on 16 heavy metals it gave 0.6 to 1.3 times the measured resistivities, and typically 0.85 times."}, "notes": ["The second relaxation has no spin–orbit coupling.", "It's in PBEsol since the DFT code's linear response in r²SCAN doesn't take spin–orbit coupling."], "caution": "The crystal's structure or ground state is in some doubt; see the notes after the results.", "structure": {"cell": {"a": 5.367}, "sites": [["Pb", "4a", 0, 0, 0], ["O", "8c", 0.3369, 0.3369, 0.3369]], "relaxed_in": "r²SCAN", "starting_structure": "a calculated one from the Materials Cloud three-dimensional crystals database, as copied in the data set Massive Atomic Diversity"}, "values": {"resistivity_300K_microohm_cm": null}, "ground_state": {"method": "r²SCAN", "program": "dft", "energy_above_hull_meV_per_atom": 35, "magnetic_order": "none"}, "notes_on_the_results": {"notes": ["No value is given. In PBEsol it has an imaginary harmonic phonon, of 3.8i meV at Γ, but the energy's curvature along that mode is only −0.094 eV/Å². That is small enough to be an error of the meshes or the functional. Over the three modes of that frequency, O has 94% of the atoms' mean square displacement. Of the mean square motion between O and its nearest neighbours (Pb), 1% is along the bonds and the rest across them. The run stops at the first phonon past about 2.5i meV, so any that it hadn't reached may be more strongly imaginary. No larger mesh was tried, by our limits on a calculation's memory and time. For the linear response, the crystal was first relaxed again in PBEsol, where its volume is 0.5% larger.", "The remaining notes are on the crystal's structure and ground state.", "The crystal lies 35 meV per atom above another structure of this formula, a measured one (COD 9014175) in space group P4_2/mnm.", "The ground state's bands, in r²SCAN, touch or overlap only slightly, and that functional can close a real gap."]}, "run_times": {"this_property": ["PBEsol single point, 2 runs (12 atoms): 5 s (54 k-points) and 8 s (9×9×9 k-mesh) on 4 vCPUs (AMD EPYC).", "PBEsol relaxation (12 atoms, 250 k-points, 7 steps): 11 s on 4 vCPUs (AMD EPYC).", "PBEsol+SOC DFPT electron–phonon coupling with its ground state, Boltzmann resistivity and Eliashberg equations, stopped early after an imaginary phonon (12 atoms, 6×6×6 k-mesh, 3×3×3 q-mesh): 3.3 min on 60 vCPUs (Intel Xeon).", "Together these used 3.3 vCPU-hours."]}}